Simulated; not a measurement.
{"formula": "Cu4AuSi", "space_group": "Imma", "property": "Bader charges", "method": {"name": "r²SCAN, with Bader's analysis of the density", "program": "our DFT code", "known_error": "In our tests on over 100 crystals, our DFT code's and VASP's mean charges of an element differed by 0.01 e in the median, and by about 0.3 e at most, in perchlorates, where our DFT code's match a calculation with all the electrons."}, "notes": ["Sites are numbered by element in the order of the structure's list, and are given only where an element's atoms differ by 0.05 e or more.", "A Bader charge is not an oxidation state: in a salt it's usually smaller, and in an alloy it also counts how the atoms share the space.", "Our own script averages the atoms' charges, and gives any maximum of the density on a bond between two like atoms of a non-metal or metalloid to those atoms.", "Electrons between the atoms, as in an electride, count as an atom's unless the density has a maximum there.", "The values leave out spin–orbit coupling."], "structure": {"cell": {"a": 4.363, "b": 15.892, "c": 4.433}, "sites": [["Cu", "8h", 0, 0.0784, 0.4695], ["Cu", "8h", 0, 0.155, 0.9656], ["Au", "4e", 0, 0.25, 0.4734], ["Si", "4a", 0, 0, 0]], "relaxed_in": "r²SCAN", "starting_structure": "a calculated one from the Alexandria database"}, "values": {"mean_charges_e": {"Cu": 0.08, "Au": -0.49, "Si": 0.18}, "charges_of_unlike_sites_e": {"Cu1": -0.01, "Cu2": 0.17}, "mean_basin_volumes_Å3": {"Cu": 11.3, "Au": 18.4, "Si": 13.1}}, "ground_state": {"method": "r²SCAN", "program": "our DFT code", "energy_above_hull_meV_per_atom": 86, "magnetic_order": "none"}, "run_times": {"this_property": ["Our DFT code, r²SCAN single point with Bader charges (12 atoms, 576 k-points): 50 s on 4 vCPUs (Intel Xeon)."]}}